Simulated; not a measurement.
{"material": "amorphous Zn₄₅In₃₄Sn₂₁ oxide", "nominal_atomic_percent": {"In": 14.29, "O": 57.98, "Sn": 8.82, "Zn": 18.91}, "how_its_cells_were_made": "The learned potential PET-MAD-S 1.6 cooled 6 melts of about 99 atoms (starting temperature 3200 to 4000 K) at 71 to 240 K/ps, with its pressure corrected to DFT's, to 45% of their starting temperature, and then to 300 K in a few ps. VASP, in r²SCAN+rVV10 without spin, then relaxed each glass's atoms and volume at 0 K. Springs kept the hot anions from pairing. So fast a quench leaves more disorder than a real glass has, and the composition may really crystallise or unmix.", "cell": "Number 4 of 6. One cell's values scatter about the glass's.", "atoms_in_the_cell": {"In": 14, "O": 55, "Sn": 8, "Zn": 18}, "structure": {"method": "A learned potential's quench, last relaxed in r²SCAN+rVV10 by our DFT code.", "cubic_cell_side_angstrom": 10.712, "positions_angstrom": {"In": [[10.07, 5.66, 9.92], [4.21, 2.37, 10.65], [2.01, 4.76, 1.19], [10.45, 8.3, 7.62], [7.77, 8.32, 10.39], [0.76, 2.42, 8.99], [6.32, 2.69, 2.33], [0.37, 4.42, 4.07], [10.09, 1.1, 6.35], [7.86, 6.23, 7.36], [2.05, 9.77, 1.53], [7.84, 3.21, 5.28], [3.26, 4.98, 5.11], [5.32, 5.41, 10.36]], "O": [[5.29, 3.93, 1.07], [9.98, 6.23, 3.64], [7.36, 7.58, 4.23], [1.11, 4.18, 10.03], [9.43, 9.84, 6.53], [1.37, 8.53, 6.02], [4.02, 1.17, 8.88], [1.45, 0.87, 10.12], [4.13, 3.97, 9.21], [8.93, 7.31, 8.98], [0.33, 6.05, 1.03], [9.31, 4.75, 8.08], [0.86, 9.4, 8.86], [1.23, 5.54, 5.62], [2.06, 3.02, 4.48], [2.69, 2.77, 1.4], [7.18, 5.15, 5.66], [8.72, 10.15, 10.63], [0.51, 8.69, 0.64], [6.97, 2.8, 7.18], [9.47, 7.1, 6.21], [6.13, 9.62, 9.69], [6.37, 7.71, 6.95], [3.64, 5.98, 7.33], [3.1, 6.12, 10.52], [3.68, 9.24, 7.56], [8.38, 1.14, 4.78], [2.45, 5.48, 3.1], [6.42, 9.72, 1.71], [0.35, 0.75, 4.41], [4.26, 3.46, 6.06], [1.56, 1.0, 7.19], [6.72, 2.06, 9.83], [1.65, 3.69, 7.55], [8.85, 4.03, 10.6], [5.14, 1.09, 1.26], [5.44, 9.64, 4.58], [1.25, 8.32, 3.24], [8.22, 1.56, 1.87], [0.4, 0.54, 1.85], [0.16, 3.27, 2.4], [5.64, 1.52, 3.88], [8.53, 7.32, 1.38], [3.92, 6.99, 4.85], [6.4, 0.11, 7.04], [9.58, 1.94, 8.3], [9.95, 3.29, 5.56], [3.88, 8.78, 2.15], [2.83, 0.24, 3.2], [6.66, 4.98, 8.71], [3.09, 9.34, 10.36], [9.27, 9.25, 3.28], [6.0, 7.22, 0.1], [7.83, 3.97, 3.2], [0.98, 6.59, 8.67]], "Sn": [[8.05, 3.27, 8.89], [9.45, 0.52, 3.08], [2.49, 5.15, 8.74], [4.91, 10.53, 2.87], [2.52, 10.53, 8.69], [1.64, 1.89, 2.87], [10.35, 7.59, 2.12], [5.63, 9.25, 7.85]], "Zn": [[5.79, 1.52, 8.16], [2.64, 2.39, 6.33], [0.4, 7.18, 5.01], [4.86, 8.74, 0.37], [0.03, 4.59, 6.86], [6.56, 0.41, 5.2], [1.41, 9.85, 4.63], [3.01, 7.64, 6.58], [7.45, 8.46, 2.57], [7.11, 0.48, 0.29], [1.79, 7.78, 10.06], [10.54, 10.39, 10.36], [8.03, 5.8, 3.98], [5.34, 4.28, 7.4], [5.65, 7.74, 5.05], [9.08, 3.39, 1.64], [8.64, 8.68, 5.23], [3.05, 7.33, 3.14]]}}, "density": {"method": "The volume that VASP's r²SCAN+rVV10 gave after the learned potential's quench.", "known_error": "It was 4% from the measured density (root mean square) in 45 oxide glasses and dense films.", "g_per_cm3": 6.23}, "thermal_conductivity": {"method": "Calculated by the harmonic theory of Allen and Feldman, in r²SCAN+rVV10 without spin, by our plane-wave PAW DFT code. That relaxed the cell's atoms again at its volume, to 0.003 eV/Å, and found its force constants by perturbation theory, at 500 eV and Γ. They were interpolated to 4×4×4 wavevectors, with the long-ranged forces of the Born charges. A mode's diffusivity sums its couplings to the others by the heat flux, and we gave that sum's delta function a Gaussian's standard deviation of 1 meV, which is four spacings of the lower half of the modes. The modes have Bose–Einstein statistics, and the structure is frozen at every temperature. Anharmonicity, the long free paths of sound waves, any electrons' heat and a film's interfaces are left out.", "known_error": "It usually reads low, and it failed its check on films. For about 55 bulk oxide glasses at room temperature, it gave a median 0.8 of the measured value, and 0.65 to 1.1 for eight in ten. About a quarter of those were measured as diffusivities, which we multiplied by our own heat capacities. For 19 oxide and nitride films the median was 0.8 too, but that range was 0.5 to 1.6, and it predicted the changes between one laboratory's films no better than assuming none. In–Zn and In–Ga–Zn oxides read 0.45 to 0.75, and no oxide of Hf or Zr could be checked. Other temperatures are nearly unchecked, and the cold values can be much lower still, as Si₃N₄'s was at 100 K.", "at_300_k_w_per_m_k": 0.742, "along_x_y_and_z_at_300_k_w_per_m_k": [0.704, 0.782, 0.741], "by_temperature_w_per_m_k": {"100 K": 0.425, "150 K": 0.554, "200 K": 0.642, "250 K": 0.701, "300 K": 0.742, "400 K": 0.792, "500 K": 0.818, "600 K": 0.833}}, "dielectric_response": {"method": "Perturbation theory in r²SCAN+rVV10 by our DFT code, on a shifted 2×2×2 mesh, with the ions' part from the harmonic modes at Γ. One soft mode can dominate that part in a cell.", "known_error": "These weren't themselves checked against measurements. In 356 oxide cells both constants were a median 2% above those of a method in VASP, whose static constant erred by about 25% against measured oxides. That one was 1.6 to 1.8 times too high for five of nine films with much La or Zr, and only 0.4 to 0.6 of the four highest measured constants, those of Nb₂O₅, SrTa₂O₆, LaLuO₃ and a bismuth borate.", "electronic_dielectric_constant": 4.29, "static_dielectric_constant": 14.6, "mean_born_charges_e": {"In": 3.22, "O": -2.08, "Sn": 3.9, "Zn": 2.12}}, "notes_on_the_results": {"remarks": ["1 of the 6 melts showed Bragg peaks at first, and ended amorphous only when cooled again, faster."]}, "run_times": ["r²SCAN+rVV10 relaxation, perturbation theory with a field and Allen–Feldman sums in our DFT code (95 atoms): 727 s on 16 vCPUs (AMD EPYC)."]}